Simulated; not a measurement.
{"formula": "SrGe2P2", "space_group": "P4_2mc", "property": "point defect", "of": {"defect": "C on P's site"}, "method": {"name": "HSE06 supercell at one k-point, with the atoms held where r²SCAN left them after a search in PBEsol, and corrected for its size", "program": "VASP 6.6.1, with our DFT code for the band gap and the permittivities, and pydefect 0.10.1 for the correction"}, "notes": ["Charges from +1 to −3 were calculated, in a supercell of 60 atoms whose images lie 10.7 Å apart. There, at one mean-value k-point, away from Γ, VASP relaxed 19 defect structures with PBEsol, and then, with r²SCAN, the best at each charge that the defect held. A relaxation stops, often at its first step in the second functional, once it is predicted to gain under 4 meV more in the first or 8 meV in the second, and that gain is counted. One that runs out of steps may have up to 50 meV left. The size correction (after Kumagai and Oba) uses a static permittivity of 17 to 21 by axis.", "Only the nearest neighbours are listed, so longer bonds may be left out."], "values": {"host_band_gap_eV": 1.12, "stable_charges": [0, -1], "transition_levels": [{"charges": "0/-1", "above_valence_band_eV": 0.08, "below_conduction_band_eV": 1.04}]}, "structure": {"cell": {"a": 7.532, "c": 8.321}, "sites": [["Sr", "2a", 0, 0, 0], ["Sr", "2c", 0, 0.5, 0.0297], ["Ge", "4e", 0.1655, 0.5, 0.6195], ["Ge", "4e", 0.3301, 0.5, 0.3674], ["P", "8f", 0.2302, 0.2433, 0.7603]], "relaxed_in": "r²SCAN", "starting_structure": "a guess, made by putting other elements into another crystal's structure, and relaxing or resizing it with learned potentials"}, "ground_state": {"method": "r²SCAN", "program": "our DFT code", "energy_above_hull_meV_per_atom": 21, "magnetic_order": "none"}, "notes_on_the_results": {"notes": ["VASP then ran HSE06 on four of the defect's structures and on the perfect cell, with the atoms held. Those are the states that were stable in r²SCAN or might become so, and the hybrid hasn't tested any other charge. The valence-band top is the perfect cell's highest level, moved by r²SCAN's step from its k-point to the true top, and the gap of 1.1 eV is HSE06's by our DFT code.", "As the Fermi level rises through the gap, the defect's charge goes from 0 to −1. (0/−1) lies 0.08 eV above the valence-band top and 1.04 eV below the conduction-band bottom. No positive state was found to be stable in the gap (though the crossing (+1/0) lies only 0.35 eV inside the valence band).", "Counting from the valence-band top, the study from r²SCAN's energies, in the same gap, has (0/−1) shallow, about 0.012 eV from the valence-band top by a hydrogen-like model.", "At a charge of −1, it has 2 Ge at 1.94 Å, where P had 2 Ge at 2.31 Å. At a charge of 0, with one unpaired electron and 56% of the atoms' spin on one C, it has 2 Ge at 1.96 Å, where P had 2 Ge at 2.31 Å.", "The remaining notes are on the crystal's structure and ground state.", "At its size, the gap in r²SCAN is typically 20 to 40% too narrow, by our tests, and can be under half the real one."], "on_the_method": {"known_error": "Only two deep acceptors' levels were checked, which were 0.06 and 0.13 eV deeper than measured."}}, "run_times": {"this_property": ["Our DFT code, r²SCAN single point (20 atoms, 3×3×3 k-mesh): 15 s on 4 vCPUs (AMD EPYC).", "Our DFT code, HSE06 single point with band energies (20 atoms, 32 k-points, bands at 2 k-points): 2.7 min on 16 vCPUs (AMD EPYC).", "Our DFT code, r²SCAN single point with band energies (20 atoms, 54 k-points, bands at 4 k-points): 21 s on 4 vCPUs (AMD EPYC).", "Our DFT code, r²SCAN DFPT Γ-point phonons, permittivity and Born charges with their ground state (20 atoms, 48 k-points, 6×6×6 k-mesh for the density and further k-points of its own for the field's response): 3.0 min on 16 vCPUs (Intel Xeon).", "pydefect, finite-size charge corrections, 29 runs: 2 to 4 s each on 4 vCPUs, summing to 81 s.", "Its runs, timed or not, include those on the perfect crystal, and the semilocal search for the defect's structures."]}}